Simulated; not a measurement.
{"formula": "C15H10N2OS", "space_group": "P-1", "property": "orbital make-up of the electronic states", "method": {"name": "r²SCAN+rVV10, with Löwdin's projections of the states", "program": "our DFT code", "known_error": "In our tests on 61 crystals, our DFT code and VASP agreed within 0.05 eV on a centre and 1 point on a share nine times in ten, but another choice of orbitals often changes a share by 10 to 60% of itself, and typically moves a centre by 0.1 eV, or by 0.3 for an early metal's d and 0.7 for a metal's p."}, "notes": ["Our DFT code projects the states on free atoms' orbitals, made orthogonal by Löwdin's method, and our own script averages over energy, so counts and shares are approximate.", "A shell's centre is the mean energy of the middle 80% of its filled states, over all its element's atoms, and its marks are the means around their 10% and 90% points. Its count includes its share of the bonds, so a formally empty shell has one too.", "What a shell has below the lowest energy that is counted, as in the 2s bands of N, O and F, is left out, so its count can be short.", "Energies are from the valence-band top, and states are counted down to −12 eV. A shell may have gaps between its marks, so its centre is a mean and needn't be a level. Weight in a distant band can pull a mark far out, and the centre too.", "The shares of the highest filled and the lowest empty state are means over any states that are degenerate with them. Those within 0.3 eV can differ, since a flatter band nearby can outweigh that state.", "The rest of the states lies in shells that aren't named, such as most elements' outer s, or in no orbital, as between the atoms.", "The remaining notes are on the crystal's structure and ground state.", "In a crystal of molecules, the gap in r²SCAN+rVV10 was typically 35 to 45% narrower than by G₀W₀ in our tests."], "values": {"filled_shells": {"C 2p": {"electrons_per_atom": 2.7, "centre_eV": -5.11, "lower_mark_eV": -9.2, "upper_mark_eV": -1.5}, "H 1s": {"electrons_per_atom": 0.7, "centre_eV": -5.75, "lower_mark_eV": -9.5, "upper_mark_eV": -3.1}, "O 2p": {"electrons_per_atom": 4.1, "centre_eV": -4.53, "lower_mark_eV": -8.0, "upper_mark_eV": -0.9}, "N 2p": {"electrons_per_atom": 3.5, "centre_eV": -3.82, "lower_mark_eV": -4.8, "upper_mark_eV": -2.5}, "S 3p": {"electrons_per_atom": 3.9, "centre_eV": -3.05, "lower_mark_eV": -7.1, "upper_mark_eV": -0.2}}, "shares_within_0.3_eV_of_the_valence_band_top_percent": {"C 2p": 59, "S 3p": 23, "O 2p": 13, "N 2p": 2, "H 1s": 2, "the rest": 2}, "shares_within_0.3_eV_of_the_conduction_band_bottom_percent": {"C 2p": 70, "N 2p": 22, "S 3p": 3, "the rest": 4}, "shares_of_the_highest_filled_state_percent": {"C 2p": 48, "S 3p": 40, "O 2p": 7, "N 2p": 2, "H 1s": 1, "the rest": 2}, "shares_of_the_lowest_empty_state_percent": {"C 2p": 70, "N 2p": 22, "S 3p": 4, "the rest": 4}}, "structure": {"cell": {"a": 7.4, "b": 8.389, "c": 11.307, "alpha": 99.73, "beta": 94.16, "gamma": 116}, "sites": [["C", "2i", 0.0223, 0.0698, 0.3328], ["C", "2i", 0.0437, 0.2788, 0.5167], ["C", "2i", 0.1345, 0.1926, 0.4452], ["C", "2i", 0.1526, 0.3991, 0.6278], ["C", "2i", 0.1676, 0.5846, 0.8607], ["C", "2i", 0.1842, 0.4612, 0.9243], ["C", "2i", 0.2359, 0.7664, 0.9165], ["C", "2i", 0.2315, 0.2309, 0.0609], ["C", "2i", 0.2703, 0.5234, 0.0469], ["C", "2i", 0.3198, 0.8244, 0.0398], ["C", "2i", 0.3356, 0.2242, 0.4842], ["C", "2i", 0.3384, 0.7056, 0.1049], ["C", "2i", 0.3519, 0.431, 0.6662], ["C", "2i", 0.4302, 0.1381, 0.4118], ["C", "2i", 0.4415, 0.3444, 0.5957], ["H", "2i", 0.1118, 0.7504, 0.5147], ["H", "2i", 0.0699, 0.1585, 0.0215], ["H", "2i", 0.1267, 0.3199, 0.8788], ["H", "2i", 0.2236, 0.8599, 0.8649], ["H", "2i", 0.2602, 0.1695, 0.1328], ["H", "2i", 0.3227, 0.2254, -0.0099], ["H", "2i", 0.375, 0.9653, 0.0857], ["H", "2i", 0.4055, 0.7527, 0.2002], ["H", "2i", 0.4371, 0.5219, 0.7524], ["H", "2i", 0.4039, 0.6294, 0.3733], ["O", "2i", 0.2875, 0.4147, 0.1185], ["N", "2i", 0.0673, 0.0306, 0.7587], ["N", "2i", 0.4887, 0.9295, 0.6464], ["S", "2i", 0.0299, 0.5059, 0.7105]], "relaxed_in": "r²SCAN+rVV10", "starting_structure": "a measured one from the Crystallography Open Database"}, "ground_state": {"method": "r²SCAN+rVV10", "program": "our DFT code", "energy_above_hull_meV_per_atom": 295, "magnetic_order": "none"}, "notes_on_the_results": {"notes": ["The remaining notes are on the crystal's structure and ground state.", "Its volume ends 8% smaller than in the measured structure from which it began. The calculation leaves out thermal and zero-point expansion."]}, "run_times": {"this_property": ["Our DFT code, r²SCAN+rVV10 single point with density of states (58 atoms, 48 k-points, 360-point k-mesh for the density of states): 2.1 min on 16 vCPUs (AMD EPYC)."]}}